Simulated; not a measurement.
{"formula": "LaCeO2Se", "space_group": "P3m1", "property": "magnetic ordering temperature, exchange couplings and magnons", "method": {"name": "r²SCAN fit to collinear orders' energies, with a classical Monte Carlo", "program": "The DFT code and UppASD 6.0.2", "known_error": "Our tests had too few crystals with such spins to give its error."}, "notes": ["These values belong to the calculated collinear order, which may well not be the real one, and another order would have others.", "The couplings are from the energies of collinear orders, with the relaxed crystal held. 16 runs were made, in cells of up to 20 atoms. The k-meshes have 40 to 98 points.", "The Curie–Weiss temperature is much rougher than an ordering temperature, and can have the wrong sign where couplings compete.", "With the same couplings, quantum spins S would have mean-field and Curie–Weiss temperatures (S + 1)/S times as large as these classical ones.", "The remaining notes are on the crystal's structure and ground state.", "r²SCAN leaves the 4f electron of trivalent Ce at the Fermi level, which can make an insulator a metal. A partly filled 4f shell has several states in r²SCAN, and a calculation can end in one that is up to 0.1 eV per atom above the lowest.", "Beside the open 4f shell of trivalent Ce, Eu or Yb, the gap in r²SCAN usually opens at the 4f levels, and was 4 to 8 times too narrow in our tests on five oxides.", "r²SCAN can choose the wrong magnetic order, or give one to a crystal that really has none."], "caution": "Some of these results are doubtful; see the notes after them.", "structure": {"cell": {"a": 4.061, "c": 7.136}, "sites": [["La", "1a", 0, 0, 0], ["Ce", "1b", "1/3", "2/3", 0.4219], ["O", "1a", 0, 0, 0.3368], ["O", "1b", "1/3", "2/3", 0.0888], ["Se", "1c", "2/3", "1/3", 0.7072]], "relaxed_in": "r²SCAN", "starting_structure": "a calculated one from the Open Quantum Materials Database"}, "values": {"curie_temperature_K": null}, "ground_state": {"method": "r²SCAN", "program": "dft", "energy_above_hull_meV_per_atom": 1, "magnetic_order": "ferromagnetic", "kind_of_order_is_decided_in_this_method": false}, "notes_on_the_results": {"notes": ["The fit is too poor for any of the figures below to be given as a value. Such a misfit comes from couplings of more than two spins, from orbitals that are filled differently in different orders, or from longer couplings than could be fitted.", "They are fitted to E = −Σ J e·e over pairs of unit vectors, so a positive J favours parallel spins. There are 5 couplings, out to 8.2 Å, which take in those of longer bonds. Of the couplings, 4 are too small to tell from none, and taken as none. The fit misses the energies by 1.9 meV per spin, where those energies span 8.9 meV per spin. The spins are Ce 1.0 μB, by the orders' net moments. Spin–orbit coupling is left out, and the functional describes the f moments of Ce badly, so what follows may be far from the truth.", "The chief couplings in meV, each with the first atom's number of such neighbours: Ce–Ce +0.84 (6 at 8.12 Å).", "All of one atom's couplings add up to: Ce +5.06 meV.", "In the model this order is stable against every small turn, so no spiral, canting or other order lies lower.", "In a classical Monte Carlo (UppASD) it orders at 11 K, against 20 K in mean field. In one direction its order has next to no stiffness, since its layers or chains are hardly coupled or since couplings cancel, and a lone layer or chain of such spins never quite orders. So the Monte Carlo's figure is only an estimate: the temperature at which the order spreads across the finite sample that was simulated, or across one of its layers. Whether and where the real crystal orders would depend on its anisotropy and on quantum fluctuations, which are left out. The Curie–Weiss temperature is +20 K for these classical spins.", "Magnons, by UppASD's linear spin-wave theory without anisotropy: their band is 15 meV wide, and the long waves depend too much on distant couplings to be settled.", "The remaining notes are on the crystal's structure and ground state.", "The magnetic order is undecided, since the lowest states are too close to rank with confidence.", "The gap depends on the order: in r²SCAN and on the same k-points, another state, with opposed spins and no net moment, has a gap that is 0.06 eV wider."]}, "run_times": {"this_property": ["r²SCAN single point, 6 runs (10 atoms, spin-polarised): from 66 s (98 k-points) to 6.2 min (80 k-points) on 4 vCPUs (Intel Xeon), summing to 24 min.", "r²SCAN single point, 10 runs (20 atoms, spin-polarised): from 66 s to 8.0 min (both of those: 40 k-points) on 16 vCPUs, summing to 46 min.", "r²SCAN single point, with its SCF unconverged (20 atoms, 40 k-points, spin-polarised): 4.0 min on 16 vCPUs (Intel Xeon).", "UppASD, classical Heisenberg Monte Carlo temperature scan with the model's ground state and spin waves (1 spin and 3 couplings per cell, supercells of some thousands of spins): 21 s on 16 vCPUs (AMD EPYC).", "Together these used 15 vCPU-hours."]}}